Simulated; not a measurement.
{"formula": "SrWON2", "space_group": "P1", "property": "point defect", "of": {"defect": "Sr on W's site", "site": ["W", "1a", 0.6352, 0.6164, 0.1075]}, "method": {"name": "HSE06 supercell at one k-point, with the atoms held where r²SCAN left them after a search in PBEsol, and corrected for its size", "program": "VASP 6.6.1, with our DFT code for the band gap and the permittivities, and pydefect 0.10.1 for the correction"}, "notes": ["This Sr has no valence electron left to give once the defect's charge is −4, so at −2 and 0 the further holes are on the host's atoms. Only the nearest neighbours are listed, so longer bonds may be left out."], "caution": "Some of these results are doubtful; see the notes after them.", "values": {"host_band_gap_eV": 1.41, "stable_charges": [0, -1, -2, -4], "further_charges_may_be_stable": true, "transition_levels": [{"charges": "0/-1", "above_valence_band_eV": 0.57, "below_conduction_band_eV": 0.84}, {"charges": "-1/-2", "above_valence_band_eV": 0.87, "below_conduction_band_eV": 0.54}, {"charges": "-2/-4", "above_valence_band_eV": 1.4, "below_conduction_band_eV": 0.01}]}, "structure": {"cell": {"a": 5.613, "b": 5.664, "c": 9.802, "alpha": 74.53, "beta": 73.71, "gamma": 60.72}, "sites": [["Sr", "1a", 0, 0, 0], ["Sr", "1a", 0.2345, 0.2729, 0.2445], ["Sr", "1a", 0.4874, 0.5349, 0.4836], ["Sr", "1a", 0.7432, 0.7678, 0.7451], ["W", "1a", 0.1028, 0.1576, 0.6115], ["W", "1a", 0.386, 0.3946, 0.8575], ["W", "1a", 0.6352, 0.6164, 0.1075], ["W", "1a", 0.8409, 0.9211, 0.3731], ["O", "1a", 0.2469, 0.7507, 0.2658], ["O", "1a", 0.2693, 0.1867, 0.7797], ["O", "1a", 0.4949, 0.0039, 0.036], ["O", "1a", 0.773, 0.7159, 0.2675], ["N", "1a", 0.0091, 0.5044, 0.5214], ["N", "1a", 0.2609, 0.7146, 0.7431], ["N", "1a", 0.4762, 0.5272, 0.0013], ["N", "1a", 0.5114, 1.0057, 0.5053], ["N", "1a", 0.7396, 0.2472, 0.2466], ["N", "1a", 0.7596, 0.2258, 0.7665], ["N", "1a", 0.9836, 0.507, 1.0007], ["N", "1a", 0.9972, 0.029, 0.4967]], "relaxed_in": "r²SCAN", "starting_structure": "a calculated one from the Open Quantum Materials Database"}, "ground_state": {"method": "r²SCAN", "program": "our DFT code", "energy_above_hull_meV_per_atom": 0, "magnetic_order": "none"}, "notes_on_the_results": {"notes": ["Charges from 0 to −4 were calculated, in a supercell of 60 atoms whose images lie 9.7 Å apart. There, at one mean-value k-point, away from Γ, VASP relaxed 18 defect structures with PBEsol, and then, with r²SCAN, the best at each charge that the defect held. A relaxation stops, often at its first step in the second functional, once it is predicted to gain under 4 meV more in the first or 8 meV in the second, and that gain is counted. One that runs out of steps may have up to 50 meV left. The size correction (after Kumagai and Oba) uses a static permittivity of 26 to 74 by axis. Of three sites it is on the one that is lowest at a charge of −4, by 0.24 and 0.57 eV in PBEsol. Its other charges were started only there, and on another site its levels may differ. Of the four sites that W has, only three were calculated.", "VASP then ran HSE06 on five of the defect's structures and on the perfect cell, with the atoms held. Those are the states that were stable in r²SCAN or might become so, and the hybrid hasn't tested any other charge. The valence-band top is the perfect cell's highest level, moved by r²SCAN's step from its k-point to the true top, and the gap of 1.4 eV is HSE06's by our DFT code. These values leave out spin–orbit coupling, which narrows the ground state's gap by 0.02 eV.", "As the Fermi level rises through the gap, the defect's charge goes from 0 to −1, then −2, then −4. (0/−1) lies 0.57 eV above the valence-band top and 0.84 eV below the conduction-band bottom. (−1/−2) lies 0.87 eV above the valence-band top and 0.54 eV below the conduction-band bottom. (−2/−4) lies 1.40 eV above the valence-band top and 0.01 eV below the conduction-band bottom. It takes more than one electron at once (negative U), and there the charge −3 lies 1.28 eV higher. No positive state was found to be stable in the gap.", "Counting from the valence-band top, the study from r²SCAN's energies, in the same gap, has (0/−1) at 0.55 eV; (−1/−2) at 0.88 eV; (−2/−4) at 1.29 eV.", "At a charge of −4, it has 3 O at 2.25 to 2.30 Å and 3 N at 2.33 to 2.36 Å, where W had 3 N at 1.82 to 2.07 Å and 3 O at 1.93 to 2.23 Å. At a charge of −2, it has 3 O at 2.27 to 2.51 Å and 3 N at 2.37 to 2.44 Å, where W had 3 N at 1.82 to 2.07 Å and 3 O at 1.93 to 2.23 Å, and lies 0.4 Å off the site, and one N atom has moved 1.3 Å away from the defect's site, and two N have formed a bond of 1.39 Å. At a charge of −1, with one unpaired electron and 59% of the atoms' spin on two N, it has 3 O at 2.27 to 2.50 Å and 3 N at 2.36 to 2.50 Å, where W had 3 N at 1.82 to 2.07 Å and 3 O at 1.93 to 2.23 Å, and lies 0.4 Å off the site, and one N atom has moved 1.4 Å away from the defect's site, and two N have formed a bond of 1.33 Å. At a charge of 0, it has 3 O at 2.27 to 2.49 Å and 3 N at 2.36 to 2.60 Å, where W had 3 N at 1.82 to 2.07 Å and 3 O at 1.93 to 2.23 Å, and lies 0.4 Å off the site, and one N atom has moved 1.4 Å away from the defect's site, and two N have formed a bond of 1.26 Å.", "At a charge of 0, HSE06 leaves a force of 1.8 eV/Å, net of any in the perfect cell, on an atom, so that state might gain up to some tenths of an eV by relaxing.", "No run was made at a positive charge, since the search stops where PBEsol shows no level of the defect's own for more holes, so such a state isn't ruled out. That near the conduction-band bottom, and at so high a charge, (−2/−4) may not lie in the gap at all, given the error of the correction for the cell's size.", "The remaining notes are on the crystal's structure and ground state.", "At its size, the gap in r²SCAN is typically 20 to 40% too narrow, by our tests, and can be under half the real one."], "on_the_method": {"known_error": "This sort of defect wasn't checked systematically, but donors' levels deeper than 0.1 eV were 0.3 eV from measured ones on average, and anion vacancies' 0.5 eV."}}, "run_times": {"this_property": ["Our DFT code, r²SCAN single point (20 atoms, 32 k-points): 16 s on 4 vCPUs (AMD EPYC).", "Our DFT code, HSE06 single point with band energies (20 atoms, 75 k-points, bands at 1 k-point): 3.2 min on 32 vCPUs (AMD EPYC).", "Our DFT code, r²SCAN single point with band energies (20 atoms, 75 k-points, bands at 4 k-points): 12 s on 16 vCPUs (AMD EPYC).", "Our DFT code, r²SCAN DFPT Γ-point phonons, permittivity and Born charges with their ground state (20 atoms, 108 k-points, further k-points of its own for the field's response): 4.7 min on 16 vCPUs (AMD EPYC).", "pydefect, finite-size charge corrections, 30 runs: 2 to 4 s each on 4 vCPUs (Intel Xeon), summing to 72 s.", "Its runs, timed or not, include those on the perfect crystal, and the semilocal search for the defect's structures."]}}